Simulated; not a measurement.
{"formula": "Pd2AgZn9", "space_group": "P4/mmm", "property": "orbital make-up of the electronic states", "method": {"name": "r²SCAN, with Löwdin's projections of the states", "program": "our DFT code", "known_error": "In our tests on 61 crystals, our DFT code and VASP agreed within 0.05 eV on a centre and 1 point on a share nine times in ten, but another choice of orbitals often changes a share by 10 to 60% of itself, and typically moves a centre by 0.1 eV, or by 0.3 for an early metal's d and 0.7 for a metal's p."}, "notes": ["Our DFT code projects the states on free atoms' orbitals, made orthogonal by Löwdin's method, and our own script averages over energy, so counts and shares are approximate.", "A shell's centre is the mean energy of the middle 80% of its filled states, over all its element's atoms, and its marks are the means around their 10% and 90% points. Its count includes its share of the bonds, so a formally empty shell has one too.", "In our tests against measurement (in arXiv:1505.05245 and arXiv:2007.11150), r²SCAN put the d states of Zn and Cd 1.6 to 3.2 eV too high.", "Energies are from the Fermi level, and states are counted down to −12 eV, or −17 for Zn 3d. A shell may have gaps between its marks, so its centre is a mean and needn't be a level. Weight in a distant band can pull a mark far out, and the centre too.", "Densities of states are of both spins, and are converged to about 5%, except beside narrow peaks and in dips. Those at the Fermi level are averaged over about 0.1 eV, so beside a steep edge they take in its tail."], "caution": "Some of these results are doubtful; see the notes after them.", "structure": {"cell": {"a": 3.878, "c": 11.299}, "sites": [["Pd", "2g", 0, 0, 0.3365], ["Ag", "1a", 0, 0, 0], ["Zn", "1c", 0.5, 0.5, 0], ["Zn", "2e", 0, 0.5, 0.5], ["Zn", "2h", 0.5, 0.5, 0.336], ["Zn", "4i", 0, 0.5, 0.1726]], "relaxed_in": "r²SCAN", "starting_structure": "a calculated one from the Alexandria database"}, "values": {"filled_shells": {"Pd 4d": {"electrons_per_atom": 9.6, "centre_eV": -3.65, "lower_mark_eV": -5.7, "upper_mark_eV": -2.2}, "Ag 4d": {"electrons_per_atom": 9.8, "centre_eV": -5.77, "lower_mark_eV": -7.5, "upper_mark_eV": -4.8}, "Zn 3d": {"electrons_per_atom": 10.0, "centre_eV": -7.91, "lower_mark_eV": -8.5, "upper_mark_eV": -7.2}}, "states_at_the_fermi_level_per_eV_per_atom": 0.28, "mean_states_per_eV_per_atom_in_ranges_from_the_fermi_level": {"−1.5 to 0 eV": 0.29, "−0.3 to 0 eV": 0.26, "0 to 0.3 eV": 0.25, "0 to 1.5 eV": 0.25}, "shares_at_the_fermi_level_percent": {"Pd 4d": 10, "Zn 3d": 2, "Ag 4d": 1, "the rest": 88}, "states_at_the_fermi_level_per_eV_per_atom_of_its_element": {"Pd 4d": 0.16, "Ag 4d": 0.032, "Zn 3d": 0.006}}, "ground_state": {"method": "r²SCAN", "program": "our DFT code", "energy_above_hull_meV_per_atom": 33, "magnetic_order": "none"}, "notes_on_the_results": {"notes": ["Within 1.5 eV of the Fermi level the density of states, per eV and atom and averaged over about 0.1 eV, is highest (0.37) at −1.20 eV. Within 1.5 eV of the Fermi level it is lowest (0.20) at +0.80 eV.", "The rest of the states lies in shells that aren't named, such as most elements' outer s, or in no orbital, as between the atoms. At the Fermi level it is so large that the named shells are a poor description. Most metals' empty p shells aren't projected on, so their neighbours' counts and shares take in part of that weight."]}, "run_times": {"this_property": ["Our DFT code, r²SCAN single point with density of states (12 atoms, 324 k-points, 1,734-point k-mesh for the density of states): 19 s on 16 vCPUs (AMD EPYC)."]}}